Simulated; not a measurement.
{"formula": "Y11Al2Ge8", "space_group": "I4/mmm", "property": "Bader charges", "method": {"name": "r²SCAN, with Bader's analysis of the density", "program": "our DFT code", "known_error": "In our tests on over 100 crystals, our DFT code's and VASP's mean charges of an element differed by 0.01 e in the median, and by about 0.3 e at most, in perchlorates, where our DFT code's match a calculation with all the electrons."}, "notes": ["Sites are numbered by element in the order of the structure's list, and are given only where an element's atoms differ by 0.05 e or more.", "A Bader charge is not an oxidation state: in a salt it's usually smaller, and in an alloy it also counts how the atoms share the space.", "Our own script averages the atoms' charges, and gives any maximum of the density on a bond between two like atoms of a non-metal or metalloid to those atoms.", "Electrons between the atoms, as in an electride, count as an atom's unless the density has a maximum there."], "structure": {"cell": {"a": 11.021, "c": 16.301}, "sites": [["Y", "4e", 0, 0, 0.335], ["Y", "8h", 0.1755, 0.1755, 0], ["Y", "16n", 0, 0.2521, 0.1909], ["Y", "16n", 0, 0.3306, 0.3987], ["Al", "8h", 0.3796, 0.3796, 0], ["Ge", "4d", 0, 0.5, 0.25], ["Ge", "4e", 0, 0, 0.1198], ["Ge", "8i", 0.3541, 0, 0], ["Ge", "16m", 0.206, 0.206, 0.3234]], "relaxed_in": "r²SCAN", "starting_structure": "a calculated one from the Materials Cloud three-dimensional crystals database, as copied in the data set Massive Atomic Diversity"}, "values": {"mean_charges_e": {"Y": 1.58, "Al": -0.86, "Ge": -1.95}, "charges_of_unlike_sites_e": {"Y1": 1.55, "Y2": 1.61, "Y3": 1.61, "Y4": 1.54, "Ge1": -2.17, "Ge2": -2.25, "Ge3": -2.1, "Ge4": -1.76}, "mean_basin_volumes_Å3": {"Y": 16.9, "Al": 24.4, "Ge": 32.5}}, "ground_state": {"method": "r²SCAN", "program": "our DFT code", "energy_above_hull_meV_per_atom": 20, "magnetic_order": "none"}, "run_times": {"this_property": ["Our DFT code, r²SCAN single point with Bader charges (42 atoms, 5×5×5 k-mesh): 48 s on 16 vCPUs (AMD EPYC)."]}}